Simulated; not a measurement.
{"material": "amorphous SiO₂/largely crystalline HfO₂ with an oxide layer of 75% Dy and 25% La", "family": "dipole layers between amorphous silica and largely crystalline hafnia", "design": {"dopant": "La", "codopant": "Dy", "share": 75}, "added_cations_1e14_per_cm2": {"Dy": 5.44, "La": 1.81}, "method": "Learned potentials made this structure. NEP89 quenched the two films, and PET-MAD relaxed them, and then, with every mass set to 25 u, melted the middle of the stack at 5000 K, held it at 3200 K for 4.5 ps, cooled it to 1400 K in 9 ps and then to 100 K, and relaxed it. r²SCAN in our DFT code at 500 eV (PAW, Γ point, dipole correction) then relaxed it for up to 12 steps, towards 0.12 eV/Å. Atoms tagged 0 stayed where the potentials put them, and those tagged 2 moved as one body. The undoped stacks' and crystalline oxides' values were calculated beforehand in our DFT code, with the same PAW files. A threshold shift is the vacuum step of a blank, which is the same stack with a layer of HfO₂, less this stack's. The learned potential is poor for open 4f shells, so it melted Y in place of Dy, and only the DFT relaxation tells the two apart. There Dy is trivalent, with its 4f electrons held in the core, so their levels are left out of the gap.", "check_against_measurements": "This method missed its check: for six elements, differences between mean shifts were 0.32 V off, where 0.25 was allowed and predicting no change gives 0.44. That supports a large change's direction, and not its size. The other quantities are unchecked. Measured with Dy alone, in other stacks: about −0.25 V from a 1 nm cap, of which an unknown share reached the interface (Van Elshocht et al., Journal of Vacuum Science and Technology B 27, 209, 2009).", "limits": "There is no silicon channel, gate metal or fixed charge, and the layer was put at the interface by hand. The potentials have no explicit long-range electrostatics. PET-MAD's energies favour large dipoles more than r²SCAN's do, so it probably exaggerates differences between layers. The slab's free faces can set its gap. The melt's height is fixed by an assumed volume for each oxide, which the added thickness mostly repeats.", "note": "This is one small glass. Its step scatters from glass to glass by 0.6 to 1.2 V, depending on the layer, so only the mean of many is a prediction. A state's shares are as our DFT code divides it among the atoms, and another division would give other shares.", "caution": "Some of these results are doubtful; see the notes after them.", "zero_of_the_shifts": "The blank only adds HfO₂ to HfO₂, which should shift nothing, yet its vacuum step lies 0.26 ± 0.05 V from that of the stack with no layer, for an unknown cause. So the zero of these shifts is unsure by about that much, and those from the blank were mostly more negative than the measured ones.", "threshold_shift_of_all_cells_V": {"mean": -0.403, "standard_error": 0.076, "cells": 128, "mean_from_the_stack_with_no_layer": -0.138}, "r2SCAN": {"vacuum_step_hafnia_less_silica_eV": -0.944, "slab_gap_eV": 4.43, "highest_filled_state_shares": {"O": 0.95, "Si": 0.0, "Hf": 0.04, "Dy": 0.0, "La": 0.0}, "lowest_empty_state_shares": {"O": 0.44, "Si": 0.01, "Hf": 0.49, "Dy": 0.03, "La": 0.03}, "threshold_shift_V": -0.885, "largest_force_left_eV_per_angstrom": 0.114, "dopants": {"Dy": {"effective_coordination_number": 5.06, "oxygen_bond_angstrom": 2.253, "share_of_its_oxygens_on_Si": 0.38, "share_of_its_oxygens_on_Hf": 0.62}, "La": {"effective_coordination_number": 5.81, "oxygen_bond_angstrom": 2.526, "share_of_its_oxygens_on_Si": 0.45, "share_of_its_oxygens_on_Hf": 0.45}}, "Si_O_Si_bridges": 43, "oxygens_on_one_Si": 10, "O_O_bonds": 0}, "structure_from_the_learned_potentials": {"cell_angstrom": [10.5, 10.5, 29.0], "elements": "O O Si O O Si O O O O Si Si O Si O O Si Si Si O Si O O O Si Si O O O O Si Si O O O O Si O O O O O Si O Si Si O Si O O O O Si O O O O O O O O Si O Si Si Si O O Si O O O O O Hf O O O O O O Hf Hf Hf Hf O Hf Hf O O O O O O O Hf O Hf O O O O O O Hf O Hf Hf O O Hf O Hf O O O O O Hf Hf Hf O O Hf O O O Hf O O O Hf Hf O O Hf O O O O Hf Hf O O O O O O Dy La Dy Dy Dy O Dy O O O O O La O Dy O", "tags": "10011100110111100111001010010100011010000001010000110001011001111111010121122121211112211111222221211221122211222122111111112222111221221211222211111111111111111111", "positions_angstrom": [[8.484, 5.554, 13.115], [4.109, 6.675, 7.378], [1.584, 4.051, 7.901], [2.983, 0.674, 12.901], [7.928, 6.257, 10.584], [1.351, 5.718, 10.591], [2.352, 7.379, 5.624], [8.678, 5.124, 7.518], [3.297, 1.661, 10.333], [8.778, 3.439, 9.59], [1.629, 8.667, 6.345], [9.79, 8.955, 13.21], [8.77, 8.799, 14.444], [2.282, 8.272, 9.444], [2.342, 3.184, 12.237], [1.655, 8.47, 7.971], [7.398, 9.168, 8.434], [3.922, 6.872, 11.452], [10.084, 1.281, 12.358], [0.851, 1.297, 11.336], [3.836, 0.393, 6.202], [2.869, 3.189, 7.433], [9.539, 2.521, 16.32], [0.127, 3.354, 7.736], [2.602, 3.963, 13.61], [7.943, 5.652, 6.154], [7.91, 9.407, 5.334], [1.17, 7.27, 10.08], [6.96, 10.434, 7.514], [3.683, 7.571, 9.977], [5.672, 6.67, 7.797], [6.789, 10.482, 5.893], [5.194, 10.15, 5.652], [2.567, 9.83, 9.801], [9.444, 10.31, 12.358], [5.534, 3.272, 6.559], [9.092, 6.261, 11.783], [0.074, 8.82, 5.857], [6.182, 8.06, 8.493], [6.534, 6.389, 6.466], [7.602, 4.289, 5.281], [2.514, 9.981, 5.951], [3.943, 3.288, 6.203], [5.146, 10.328, 9.965], [9.007, 8.393, 6.06], [6.564, 0.056, 10.734], [3.984, 0.674, 7.808], [2.973, 6.073, 6.372], [8.116, 2.613, 7.184], [3.692, 1.853, 5.449], [8.969, 2.437, 11.96], [1.644, 4.568, 9.474], [9.042, 3.619, 8.032], [3.614, 4.779, 5.549], [7.008, 1.477, 5.248], [5.371, 6.061, 11.354], [8.846, 6.849, 5.507], [2.677, 5.799, 11.565], [10.427, 5.402, 11.326], [8.65, 8.45, 7.658], [5.913, 5.393, 8.765], [3.75, 0.39, 9.41], [7.027, 1.574, 10.381], [7.907, 2.826, 10.792], [2.403, 1.638, 11.704], [6.515, 5.462, 10.345], [9.579, 7.746, 12.137], [6.811, 4.02, 11.134], [7.038, 2.917, 6.018], [7.659, 9.618, 9.946], [1.665, 5.462, 7.123], [6.37, 10.283, 12.274], [0.324, 6.038, 23.745], [6.332, 0.843, 17.846], [2.597, 4.45, 19.557], [7.964, 7.779, 21.736], [5.244, 0.784, 21.932], [2.388, 2.859, 14.921], [8.009, 2.527, 23.691], [3.782, 0.693, 17.952], [0.319, 2.538, 23.75], [5.052, 9.761, 16.967], [2.973, 7.832, 19.542], [10.228, 5.86, 18.335], [3.8, 3.863, 15.967], [0.317, 9.54, 23.752], [6.717, 4.278, 23.318], [7.839, 7.953, 19.647], [9.222, 9.606, 20.101], [1.626, 6.383, 18.858], [3.865, 5.992, 20.038], [3.623, 2.504, 20.048], [7.965, 4.276, 21.733], [8.009, 9.524, 23.697], [5.244, 4.284, 21.928], [1.466, 7.789, 23.322], [10.494, 0.786, 21.934], [2.654, 0.57, 19.6], [2.714, 7.795, 21.736], [6.498, 2.444, 19.877], [3.696, 5.834, 16.201], [7.964, 0.775, 21.738], [5.244, 7.787, 21.93], [3.284, 3.625, 17.878], [5.077, 2.414, 18.401], [10.492, 7.788, 21.936], [4.129, 2.534, 22.217], [6.715, 7.779, 23.321], [1.516, 9.267, 19.392], [4.196, 4.31, 13.883], [1.464, 0.788, 23.326], [8.014, 6.023, 23.691], [9.38, 2.533, 22.22], [9.038, 2.462, 20.049], [5.568, 2.532, 23.745], [2.76, 9.54, 23.696], [5.358, 2.722, 16.285], [0.942, 1.148, 18.628], [7.433, 4.386, 19.63], [10.414, 9.74, 18.263], [9.977, 2.535, 18.262], [5.947, 10.434, 15.289], [0.835, 9.004, 13.791], [7.614, 0.689, 19.63], [2.715, 4.286, 21.732], [2.765, 6.039, 23.686], [2.762, 2.542, 23.694], [9.382, 6.032, 22.219], [6.734, 6.0, 15.602], [9.293, 7.868, 18.098], [5.852, 4.292, 18.326], [9.378, 9.535, 22.223], [6.713, 0.779, 23.323], [6.642, 9.482, 19.789], [5.571, 6.032, 23.742], [4.132, 6.035, 22.214], [9.198, 6.074, 20.103], [10.494, 4.283, 21.934], [10.244, 6.104, 16.294], [3.903, 9.567, 20.168], [1.469, 4.286, 23.32], [4.127, 9.536, 22.221], [5.567, 9.532, 23.749], [2.715, 0.793, 21.739], [8.759, 4.358, 18.136], [1.595, 5.146, 14.072], [7.567, 3.205, 14.454], [0.762, 9.458, 16.51], [1.618, 0.312, 14.902], [2.007, 7.335, 15.382], [4.684, 9.805, 13.489], [5.474, 6.383, 17.478], [8.302, 7.482, 15.98], [3.973, 8.095, 17.844], [6.451, 4.857, 13.783], [6.722, 6.329, 19.407], [6.581, 8.334, 17.203], [0.09, 1.655, 13.847], [8.909, 0.648, 18.0], [0.746, 4.039, 18.87], [9.848, 3.948, 14.581], [3.47, 9.456, 15.421], [7.327, 1.587, 15.861], [4.01, 7.827, 12.736]]}, "structure_after_r2SCAN": {"cell_angstrom": [10.5, 10.5, 29.0], "elements": "O O Si O O Si O O O O Si Si O Si O O Si Si Si O Si O O O Si Si O O O O Si Si O O O O Si O O O O O Si O Si Si O Si O O O O Si O O O O O O O O Si O Si Si Si O O Si O O O O O Hf O O O O O O Hf Hf Hf Hf O Hf Hf O O O O O O O Hf O Hf O O O O O O Hf O Hf Hf O O Hf O Hf O O O O O Hf Hf Hf O O Hf O O O Hf O O O Hf Hf O O Hf O O O O Hf Hf O O O O O O Dy La Dy Dy Dy O Dy O O O O O La O Dy O", "tags": "10011100110111100111001010010100011010000001010000110001011001111111010121122121211112211111222221211221122211222122111111112222111221221211222211111111111111111111", "positions_angstrom": [[8.314, 5.699, 13.007], [4.109, 6.675, 7.378], [1.584, 4.051, 7.901], [2.86, 0.771, 12.766], [7.872, 6.307, 10.476], [1.282, 5.735, 10.564], [2.352, 7.379, 5.624], [8.678, 5.124, 7.518], [3.215, 1.716, 10.225], [8.739, 3.471, 9.578], [1.629, 8.667, 6.345], [9.671, 9.044, 13.031], [8.63, 8.858, 14.237], [2.256, 8.282, 9.444], [2.136, 3.263, 12.034], [1.655, 8.47, 7.971], [7.398, 9.168, 8.434], [3.869, 6.874, 11.405], [10.002, 1.314, 12.214], [0.738, 1.325, 11.158], [3.836, 0.393, 6.202], [2.869, 3.189, 7.433], [9.258, 2.617, 16.036], [0.127, 3.354, 7.736], [2.378, 4.113, 13.369], [7.943, 5.652, 6.154], [7.91, 9.407, 5.334], [1.134, 7.292, 10.076], [6.96, 10.434, 7.514], [3.652, 7.55, 9.924], [5.672, 6.67, 7.797], [6.789, 10.482, 5.893], [5.194, 10.15, 5.652], [2.55, 9.834, 9.811], [9.296, 10.38, 12.162], [5.534, 3.272, 6.559], [9.009, 6.34, 11.686], [0.074, 8.82, 5.857], [6.182, 8.06, 8.493], [6.534, 6.389, 6.466], [7.602, 4.289, 5.281], [2.514, 9.981, 5.951], [3.943, 3.288, 6.203], [5.1, 10.359, 9.996], [9.007, 8.393, 6.06], [6.538, 0.082, 10.734], [3.984, 0.674, 7.808], [2.973, 6.073, 6.372], [8.116, 2.613, 7.184], [3.692, 1.853, 5.449], [8.913, 2.526, 11.923], [1.604, 4.586, 9.461], [9.042, 3.619, 8.032], [3.614, 4.779, 5.549], [7.008, 1.477, 5.248], [5.327, 6.07, 11.333], [8.846, 6.849, 5.507], [2.626, 5.798, 11.524], [10.335, 5.438, 11.272], [8.65, 8.45, 7.658], [5.913, 5.393, 8.765], [3.717, 0.406, 9.401], [6.993, 1.597, 10.345], [7.841, 2.865, 10.758], [2.273, 1.707, 11.565], [6.479, 5.488, 10.315], [9.519, 7.827, 11.961], [6.752, 4.054, 11.097], [7.038, 2.917, 6.018], [7.621, 9.632, 9.946], [1.665, 5.462, 7.123], [6.334, 10.338, 12.274], [-0.122, 6.146, 23.414], [5.959, 0.941, 17.596], [2.214, 4.542, 19.221], [7.518, 7.887, 21.405], [4.798, 0.892, 21.6], [2.169, 2.999, 14.674], [7.562, 2.635, 23.36], [3.405, 0.782, 17.64], [-0.128, 2.646, 23.419], [4.763, 9.836, 16.796], [2.547, 7.933, 19.23], [9.838, 5.951, 18.035], [3.564, 3.986, 15.707], [-0.129, 9.648, 23.42], [6.27, 4.386, 22.987], [7.38, 8.077, 19.251], [8.783, 9.711, 19.756], [1.255, 6.495, 18.434], [3.442, 6.099, 19.714], [3.213, 2.609, 19.729], [7.518, 4.384, 21.402], [7.562, 9.632, 23.366], [4.797, 4.391, 21.597], [1.02, 7.897, 22.991], [10.048, 0.894, 21.603], [2.246, 0.671, 19.28], [2.268, 7.903, 21.404], [6.09, 2.56, 19.59], [3.37, 5.95, 15.963], [7.518, 0.883, 21.407], [4.797, 7.894, 21.599], [2.9, 3.697, 17.557], [4.696, 2.502, 18.117], [10.045, 7.896, 21.604], [3.682, 2.642, 21.886], [6.268, 7.887, 22.99], [1.092, 9.375, 19.114], [3.971, 4.457, 13.644], [1.018, 0.896, 22.994], [7.567, 6.131, 23.36], [8.933, 2.641, 21.888], [8.631, 2.559, 19.736], [5.121, 2.64, 23.414], [2.314, 9.648, 23.364], [5.064, 2.763, 16.004], [0.549, 1.246, 18.314], [7.035, 4.486, 19.319], [10.018, 9.842, 17.956], [9.606, 2.643, 17.972], [5.77, 10.405, 15.136], [0.707, 9.142, 13.599], [7.221, 0.796, 19.326], [2.269, 4.394, 21.401], [2.319, 6.146, 23.355], [2.316, 2.649, 23.363], [8.935, 6.14, 21.888], [6.358, 6.125, 15.363], [8.962, 7.958, 17.781], [5.449, 4.39, 18.0], [8.931, 9.643, 21.892], [6.267, 0.886, 22.991], [6.206, 9.618, 19.522], [5.125, 6.14, 23.411], [3.686, 6.143, 21.882], [8.786, 6.182, 19.77], [10.047, 4.391, 21.603], [9.86, 6.16, 15.997], [3.48, 9.67, 19.838], [1.023, 4.394, 22.989], [3.681, 9.644, 21.89], [5.12, 9.639, 23.418], [2.268, 0.9, 21.408], [8.359, 4.446, 17.824], [1.335, 5.257, 13.838], [7.297, 3.281, 14.203], [0.516, 9.535, 16.292], [1.493, 0.403, 14.787], [1.694, 7.42, 15.248], [4.524, 9.858, 13.337], [5.122, 6.485, 17.238], [7.997, 7.527, 15.702], [3.638, 8.188, 17.581], [6.212, 4.949, 13.566], [6.297, 6.404, 19.192], [6.348, 8.371, 17.135], [0.011, 1.665, 13.692], [8.509, 0.766, 17.656], [0.358, 4.146, 18.597], [9.634, 3.986, 14.291], [3.277, 9.555, 15.232], [7.044, 1.67, 15.634], [3.938, 7.856, 12.654]]}, "notes_on_the_results": {"known_limit": "Where our DFT code holds a lanthanide's 4f shell in the core, it uses pslibrary's PAW files with an added f projector. That projector was set by agreement with VASP, so a repeat in VASP isn't wholly independent. "}, "run_times": ["melt and quench of 2 cells with the learned potential PET-MAD, 64 runs (164 atoms): 2,496 to 7,906 s each on 4 vCPUs (AMD EPYC, Intel Xeon).", "r²SCAN relaxation in our DFT code, 128 runs (164 atoms): 144 to 1,318 s each on 16 vCPUs (AMD EPYC, Intel Xeon).", "HSE06 single point in our DFT code, 4 runs (164 atoms): 440 to 667 s each on 16 vCPUs (AMD EPYC)."]}